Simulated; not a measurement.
{"formula": "AcFeSbO6", "space_group": "P-31c", "property": "orbital make-up of the electronic states", "method": {"name": "r²SCAN+U (U = 2.5 eV on Fe), with Löwdin's projections of the states", "program": "our DFT code", "known_error": "In our tests on eleven compounds of Cr to Ni, VASP's U, which acts on other orbitals than our DFT code's, gave the d states 1 to 9 points more of the valence edge, in one made the lowest empty state another band's, and moved the d states' centre up by up to 0.4 eV and the anion's p down by up to 0.6 in the five where those were compared, while another choice of orbitals often changes a share by 10 to 60% of itself."}, "notes": ["Our DFT code projects the states on free atoms' orbitals, made orthogonal by Löwdin's method, and our own script averages over energy, so counts and shares are approximate.", "A shell's centre is the mean energy of the middle 80% of its filled states, over all its element's atoms, and its marks are the means around their 10% and 90% points. Its count includes its share of the bonds, so a formally empty shell has one too.", "What a shell has below the lowest energy that is counted, as in the 2s bands of N, O and F, is left out, so its count can be short.", "Energies are from the valence-band top, and states are counted down to −12 eV, or −17 for Sb 5s. A shell may have gaps between its marks, so its centre is a mean and needn't be a level. Weight in a distant band can pull a mark far out, and the centre too.", "The U lowers the filled states of the shell that it acts on and raises the empty ones, so these figures depend on its size.", "The shares of the highest filled and the lowest empty state are means over any states that are degenerate with them. Those within 0.3 eV can differ, since a flatter band nearby can outweigh that state.", "The rest of the states lies in shells that aren't named, such as most elements' outer s, or in no orbital, as between the atoms. Most metals' empty p shells aren't projected on, so their neighbours' counts and shares take in part of that weight.", "The d shell of Ac is wide enough to take in part of the neighbours' states, so its weight in the filled states can be too high.", "The f shell of Ac is empty in the free atom, so its count is mixed in from other states, and its weight in the filled states depends much on the projection.", "These states are calculated without spin–orbit coupling, which would split Sb 5p.", "The remaining notes are on the crystal's structure and ground state.", "In our tests on oxides, the gap in r²SCAN with a U missed measured ones by 0.5 eV on average, and was about as often too wide as too narrow.", "r²SCAN+U can choose the wrong magnetic order, or give one to a crystal that really has none."], "caution": "The crystal's structure or ground state is in some doubt; see the notes after the results.", "structure": {"cell": {"a": 5.207, "c": 10.797}, "sites": [["Fe", "2c", "1/3", "2/3", 0.25], ["Ac", "2b", 0, 0, 0], ["Sb", "2d", "2/3", "1/3", 0.25], ["O", "12i", 0.0044, 0.3826, 0.1474]], "relaxed_in": "r²SCAN+U (U = 2.5 eV on Fe)", "starting_structure": "a calculated one from the Alexandria database"}, "values": {"filled_shells": {"Fe 3d": {"electrons_per_atom": 5.6, "centre_eV": -5.91, "lower_mark_eV": -7.2, "upper_mark_eV": -2.4}, "Ac 6d": {"electrons_per_atom": 0.9, "centre_eV": -3.24, "lower_mark_eV": -5.7, "upper_mark_eV": -1.6}, "Ac 5f": {"electrons_per_atom": 0.4, "centre_eV": -2.66, "lower_mark_eV": -5.4, "upper_mark_eV": -1.2}, "Sb 5s": {"electrons_per_atom": 0.7, "centre_eV": -7.99, "lower_mark_eV": -8.8, "upper_mark_eV": -6.4}, "Sb 5p": {"electrons_per_atom": 1.0, "centre_eV": -4.78, "lower_mark_eV": -6.1, "upper_mark_eV": -3.0}, "O 2p": {"electrons_per_atom": 4.9, "centre_eV": -2.78, "lower_mark_eV": -5.6, "upper_mark_eV": -1.2}}, "shares_within_0.3_eV_of_the_valence_band_top_percent": {"O 2p": 78, "Fe 3d": 16, "Ac 6d": 1, "Ac 5f": 1, "the rest": 4}, "shares_within_0.3_eV_of_the_conduction_band_bottom_percent": {"O 2p": 64, "Fe 3d": 27, "Ac 6d": 2, "Ac 5f": 1, "Sb 5p": 1, "the rest": 5}, "shares_of_the_highest_filled_state_percent": {"O 2p": 80, "Fe 3d": 16, "Ac 5f": 2, "the rest": 3}, "shares_of_the_lowest_empty_state_percent": {"O 2p": 60, "Fe 3d": 29, "Ac 6d": 4, "Sb 5p": 1, "the rest": 6}, "other_spins_edge_below_the_valence_band_top_eV": 0.94, "other_spins_edge_above_the_conduction_band_bottom_eV": 1.5, "top_and_bottom_have_opposite_spins": false}, "ground_state": {"method": "r²SCAN+U", "program": "our DFT code", "energy_above_hull_meV_per_atom": 37, "magnetic_order": "ferromagnetic"}, "notes_on_the_results": {"notes": ["The remaining notes are on the crystal's structure and ground state.", "A distortion to a lower symmetry strains the crystal by up to 2.7% and shifts atoms by up to 0.10 Å, which is averaged out in the structure that is given.", "The electrons with a U may settle in several states, and this is the lowest that a search found in this cell."]}, "run_times": {"this_property": ["Our DFT code, r²SCAN+U single point with density of states (18 atoms, 147 k-points, 864-point k-mesh for the density of states, spin-polarised): 77 s on 16 vCPUs (AMD EPYC)."]}}